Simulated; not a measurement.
{"formula": "MgTa3Fe8", "space_group": "P3m1", "property": "relaxed structure and formation energy", "method": {"name": "r²SCAN", "program": "dft", "known_error": "On magnetic metals in our tests, it missed measured formation enthalpies by 0.08 eV per atom and volumes by 2% on average. Its competing phases and elements may have used any of our builds. Put on one zero, their energies agreed within 0.13 meV per atom in nine of ten, but about one magnetic run in fifty ended in another state."}, "notes": ["A learned potential took the relaxation's first steps, and DFT finished it. No distortion of lower symmetry was looked for, except any that an order of spins or orbitals brings, so the crystal may be unstable against one.", "The values with spin–orbit coupling rest on a further run, with no atom moved and the spins started along c. All the others leave it out.", "The hull is built from a list of measured and predicted phases of these elements, in the same method. Most of those were relaxed by a learned potential and then loosely by DFT, which in a few left the potential's cell as it was.", "In our tests the cohesive energies of 22 transition metals missed by 0.4 eV per atom on average, and a compound carries its elements' errors in proportion.", "The states at the Fermi level are averaged over about 0.1 eV.", "A label such as Ta1 counts that element's sites, in the structure's order.", "The formation energy is relative to hcp Mg, bcc Ta and ferromagnetic bcc Fe.", "Our list of phases has no other structure of this formula, so none was compared.", "r²SCAN puts the magnetic metals Cr, Fe and Co too low in energy beside many of their compounds, so one that has been made can seem unstable, most of all where that element is among its competing phases. In our tests, the formation energies of CoSb, Co₂P, Zr₂Co, HfCo₂, FeGe, FeSi and Cr₃Si lay about 0.1 to 0.2 eV per atom above measured ones, but those of Pt's alloys with Cr or Fe (CrPt₃, FePt, FePt₃ and Fe₃Pt) lay about as far below.", "The magnetic orders were compared without spin–orbit coupling, which is strong on Ta, and can change which is lowest.", "r²SCAN can give a metal moments that are too large, or that the real one lacks, and can choose the wrong order."], "structure": {"cell": {"a": 4.852, "c": 7.904}, "sites": [["Mg", "1a", 0, 0, 0], ["Ta", "1a", 0, 0, 0.3749], ["Ta", "1b", "1/3", "2/3", 0.499], ["Ta", "1b", "1/3", "2/3", 0.8784], ["Fe", "1c", "2/3", "1/3", 0.4385], ["Fe", "1c", "2/3", "1/3", 0.9388], ["Fe", "3d", 0.4987, 0.5013, 0.1897], ["Fe", "3d", 0.8359, 0.1641, 0.6863]], "relaxed_in": "r²SCAN", "before_relaxation": {"source": "a calculated one, made by putting other elements into a structure from the Materials Project or the Crystallography Open Database and relaxing it with the learned potential PET-OMat", "space_group": "P3m1", "cell": {"a": 4.774, "c": 7.863}, "sites": [["Mg", "1a", 0, 0, 0], ["Ta", "1a", 0, 0, 0.3694], ["Ta", "1b", "1/3", "2/3", 0.5046], ["Ta", "1b", "1/3", "2/3", 0.8777], ["Fe", "1c", "2/3", "1/3", 0.4417], ["Fe", "1c", "2/3", "1/3", 0.9373], ["Fe", "3d", 0.4981, 0.5019, 0.1908], ["Fe", "3d", 0.8364, 0.1636, 0.687]]}}, "values": {"formation_energy_eV_per_atom": -0.022, "energy_above_hull_meV_per_atom": 41, "cohesive_energy_eV_per_atom": 5.26, "band_gap_eV": 0.0, "states_at_fermi_level_per_eV_per_atom": 0.7, "unenhanced_sommerfeld_coefficient_mJ_per_K2_per_mol_of_atoms": 1.64, "density_g_per_cm3": 10.45, "volume_Å3_per_atom": 13.43, "magnetic_order": "ferrimagnetic", "kind_of_order_is_decided_in_this_method": true, "net_moment_μB_per_formula_unit": 15.35, "formation_energy_with_spin_orbit_eV_per_atom": -0.025, "band_gap_with_spin_orbit_eV": 0.0, "states_at_fermi_level_with_spin_orbit_per_eV_per_atom": 0.69, "dimensions_of_bonding": 3, "is_polar": true, "nearest_neighbours_Å": {"Fe–Fe": 2.39, "Ta–Fe": 2.81, "Mg–Fe": 2.84}, "neighbours": {"Mg": "12 Fe (6 at 2.84 and 6 at 2.85 Å) and 4 Ta at 2.96 Å", "Ta1": "12 Fe (3 at 2.82, 6 at 2.83 and 3 at 2.85 Å), 1 Mg at 2.96 Å and 3 Ta at 2.97 Å", "Ta2": "12 Fe (3 at 2.81 and 9 at 2.84 Å) and 4 Ta (3 at 2.97 and 1 at 3.00 Å)", "Ta3": "12 Fe (3 at 2.83, 3 at 2.84 and 6 at 2.86 Å), 3 Mg at 2.96 Å and 1 Ta at 3.00 Å", "Fe1": "6 Fe at 2.42 Å and 6 Ta (3 at 2.84 and 3 at 2.85 Å) [icosahedron]", "Fe2": "6 Fe (3 at 2.43 and 3 at 2.45 Å), 3 Ta at 2.84 Å and 3 Mg at 2.84 Å [icosahedron]", "Fe3": "6 Fe at 2.41 to 2.45 Å, 4 Ta (1 at 2.81 and 3 at 2.83 Å) and 2 Mg at 2.85 Å [icosahedron]", "Fe4": "6 Fe at 2.39 to 2.46 Å, 5 Ta (1 at 2.82, 2 at 2.84 and 2 at 2.86 Å) and 1 Mg at 2.84 Å [icosahedron]"}, "lowest_mixture_of_other_formulas": [{"formula": "TaFe2", "space_group": "P6_3/mmc", "share_of_atoms": 0.583, "formation_energy_eV_per_atom": -0.083, "structure_is_from": "the Materials Project"}, {"formula": "TaFe5", "space_group": "F-43m", "share_of_atoms": 0.333, "formation_energy_eV_per_atom": -0.043, "structure_is_from": "Alexandria"}, {"formula": "Mg", "share_of_atoms": 0.083}], "energy_above_that_mixture_meV_per_atom": 41}, "run_times": {"relaxation_and_ground_state": ["The learned potential PET-OMat, first guess at the structure, which DFT may not use (12 atoms): 9 s on 4 vCPUs (AMD EPYC).", "r²SCAN single point, 3 runs (12 atoms, spin-polarised): from 31 s (75 k-points) to 90 s (320 k-points, light settings) on 4 vCPUs (AMD EPYC), summing to 3.2 min.", "r²SCAN relaxation, 4 runs (spin-polarised): from 24 s to 35 s (both of those: 12 atoms, 288 k-points, 6 steps) on 16 vCPUs, summing to 1.9 min.", "r²SCAN single point, 13 runs (12 atoms, light settings): from 19 s (320 k-points) to 52 s (320 k-points, spin-polarised) on 4 vCPUs (AMD EPYC), summing to 7.0 min.", "r²SCAN single point, 14 runs (spin-polarised): from 10 s (12 atoms, 384 k-points, light settings) to 37 s (24 atoms, 400 k-points) on 16 vCPUs, summing to 5.4 min.", "r²SCAN single point with band energies (12 atoms, 800 k-points, bands at 190 k-points, spin-polarised): 39 s on 16 vCPUs (AMD EPYC).", "r²SCAN single point with density of states (12 atoms, 144 k-points, 1,152-point k-mesh for the density of states, spin-polarised): 19 s on 16 vCPUs (AMD EPYC).", "r²SCAN+SOC single point with density of states (12 atoms, 144 k-points, 1,152-point k-mesh for the density of states): 69 s on 16 vCPUs (AMD EPYC).", "Together these used 3.2 vCPU-hours."]}}